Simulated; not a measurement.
{"formula": "NaFeTiS3", "space_group": "P2_1/m", "property": "magnetocrystalline anisotropy and orbital moments", "method": {"name": "r²SCAN with spin–orbit coupling, by second variation with a local stand-in for r²SCAN's exchange–correlation kernel in the spins' response", "program": "dft", "known_error": "Our tests hardly cover such a crystal, and so don't give its error."}, "notes": ["In the calculated order, spins are opposed in all of the Fe–Fe pairs at 2.72 Å and in all of the Fe–Ti pairs at 2.78 Å. The real crystal's pattern can be another.", "Orbital moments are means over a site's atoms, within atomic spheres, in second variation, and positive where parallel to the atom's spin.", "The finest k-mesh has 336 points, with 244 empty bands and a smearing of 0.05 eV.", "The anisotropy is for 0 K, and includes the dipolar energy. We haven't tested the orbital moments against measurements.", "An element's sites are numbered as they come in the structure.", "The remaining notes are on the crystal's structure and ground state.", "r²SCAN's large moments can open a gap in a chalcogenide or pnictide of Fe, Co or Ni that is really a metal, as FeSe is, though a real gap may also be over twice as wide.", "r²SCAN can choose the wrong magnetic order, or give one to a crystal that really has none.", "r²SCAN puts the magnetic metals Cr, Fe and Co too low in energy beside many of their compounds, so this crystal's energy above the hull may be too high."], "caution": "Some of these results are doubtful; see the notes after them.", "values": {"anisotropy_constant_MJ_per_m3": 0.037, "anisotropy_energy_meV_per_magnetic_atom": 0.013, "easy_axis": "b", "hard_axis": "[0.20 0 1]", "direction_is_clear_of_the_known_error": false, "orbital_moments_μB": {"spins along b": {"Fe": 0.051, "Ti": -0.01}, "spins along [1 0 0.15]": {"Fe": 0.046, "Ti": -0.013}}}, "structure": {"cell": {"a": 7.625, "b": 3.559, "c": 8.915, "beta": 109.84}, "sites": [["Na", "2e", 0.224, 0.25, 0.2344], ["Fe", "2e", 0.0922, 0.25, 0.6148], ["Ti", "2e", 0.6891, 0.25, 0.159], ["S", "2e", 0.1008, 0.25, 0.8681], ["S", "2e", 0.5449, 0.25, 0.8585], ["S", "2e", 0.7731, 0.25, 0.4667]], "relaxed_in": "r²SCAN", "starting_structure": "a calculated one from the Alexandria database"}, "ground_state": {"method": "r²SCAN", "program": "dft", "energy_above_hull_meV_per_atom": 10, "magnetic_order": "antiferromagnetic"}, "notes_on_the_results": {"notes": ["These values may be far off, even in sign, since it is an insulator whose Ti has 0 of one spin's d orbitals, and none of the other's, over 80% full.", "Spin–orbit coupling is added to the collinear state by second variation. In r²SCAN the spin moments within atomic spheres are Fe ±2.80, Ti ±0.50, S1 ±0.05, S3 ±0.04 μB. The magnetic atoms are taken to be those of Fe and Ti. Without spin–orbit coupling, and on a rough k-mesh, the gap is about 0.2 eV.", "The easiest direction comes out as b. Spins along [1 0 0.15] cost 0.0131 meV per magnetic atom more, and along [0.20 0 1], the hardest, 0.2378. The barrier between the first two is K = 0.037 MJ/m³. K is less than semilocal functionals usually miss by in an insulator, so which direction is easier isn't settled.", "In meV per magnetic atom, the energy along [1 0 0.15] less that along b is made of +0.0106 from spin–orbit coupling in second variation and +0.0025 from the dipolar fields of every atom's moment, an anion's too (without a sample's shape). Half the change in each element's spin–orbit energy is Na +0.0000, Fe +0.0061, Ti −0.0057, S +0.0097. That splits what two elements cause together equally between them, and would add up to the first part if second order were exact."]}, "run_times": {"this_property": ["r²SCAN single point with force-theorem magnetic anisotropy, 2 runs (24 atoms, 42 k-points, spin-polarised): 1.9 min and 18 min (336-point k-mesh for the non-self-consistent bands) on 16 vCPUs (Intel Xeon).", "pymatgen, Ewald sums of magnetic dipoles: 2 s on 4 vCPUs (Intel Xeon).", "Together these used 5.2 vCPU-hours."]}}